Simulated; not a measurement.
{"reaction": "NbCl5(OH2) → NbCl5 + H2O", "what": "Loss of OH2 from aquapentachloroniobium as a neutral molecule, in the gas", "ligands": {"OH2": "aqua"}, "about": "Each species is calculated as one uncharged molecule in vacuum, in its lowest form found, whatever its form in a real solid, liquid or vapour. Molecules are chosen to fill series, and some have never been made.", "series": ["Loss of OH2 from MCl5(OH2) as a neutral molecule, in the gas", "Loss of L from NbCl5L as a neutral molecule, in the gas"], "method": {"program": "The DFT code, in Gaussian basis sets, with all electrons and scalar relativity (X2C).", "structures": "Shapes, conformers and spins were searched with the learned potential OrbMol-v2. The lowest few of each spin were then relaxed in PBE0-D3(BJ), which also gave the harmonic vibrations. That used x2c-TZVPPall on C and H, and the energies' basis on other atoms.", "energies": "Single points on those structures, each with a search for lower electronic states, in x2c-TZVPPall (quadruple zeta from K on) with added diffuse functions, and with no counterpoise correction. Open shells are unrestricted, and so is a singlet where that lowers it. Each species has the spin that is lowest in ωB97M-V, which is the main method. ωB97M(2) is a double hybrid.", "CCSD(T)": "On restricted Hartree–Fock orbitals, in x2c-TZVPPall, plus MP2's change on going to x2c-QZVPPall with added diffuse functions. Hf to Hg instead have cc-pwCVTZ-PP and cc-pwCVQZ-PP, with core potentials. The valence is correlated, with any shells just under it, and the rest is frozen. It isn't extrapolated to a complete basis.", "thermal_terms": "An ideal gas at 1 bar, of rigid rotors with PBE0-D3(BJ)'s unscaled harmonic vibrations. The entropy of modes under about 100 cm⁻¹ is damped by Grimme's formula. Only one conformer counts, so entropies and free energies of floppy molecules are rough. All the methods share these terms, and the spin–orbit shift.", "charges_and_bond_orders": "Intrinsic charges and spin populations come from the DFT code's own form of intrinsic atomic orbitals, and bond orders are Wiberg–Mayer indices in similar orbitals.", "spin_orbit_coupling": "Its shift is that of self-consistent two-component PBE0, in a triple-zeta basis with spin–orbit core potentials on heavy atoms. A light degenerate radical has its first-order lowering instead, and a free F, Cl or Br atom has its hydride's shift plus that lowering (an atom's from the DFT code's built-in PBE atom)."}, "check_against_measurements": "This reaction counts as unchecked, as the check had too few cases like it. On 25 measured binding enthalpies of neutral ligands (mostly CO on transition metals, and amines and ethers on group 13), ωB97M-V is off by a mean of 13 kJ/mol (12%), and misses the marks that were set beforehand.", "check_of_the_search": "Of 139 random reactions that were searched again, with 2.5 times the effort and other random starts, 0 of 263 species and 2 of 32 saddles came out over 4 kJ/mol lower. The largest fall in a barrier was 41 kJ/mol (13%). The reaction enthalpies moved by a mean of 0.1 kJ/mol (0.04%). That leaves out 1 whose repeat hadn't ended.", "products_less_reactants": {"enthalpy_at_298_K_kJ_per_mol": {"ωB97M-V": 65.3, "PBE0-D3(BJ)": 59.0, "r²SCAN-D4": 63.3, "ωB97M(2)": 65.0, "CCSD(T)": 62.4}, "agreement": "The 5 values agree on its sign. They span 6 kJ/mol, or 10% of ωB97M-V's.", "its_parts_kJ_per_mol": {"ωB97M-V electronic energy": 72.6, "spin–orbit shift": -0.1, "PBE0-D3(BJ) zero-point energy": -10.0, "heating to 298 K": 2.7}, "PBE0-D3(BJ)_entropy_at_298_K_J_per_mol_K": 127, "ωB97M-V_Gibbs_energy_at_1_bar_kJ_per_mol": {"298 K": 27, "500 K": 2, "700 K": -22}, "D3(BJ)_dispersion's_part_of_PBE0's_value_kJ_per_mol": 10.2}, "the_broken_bond_in_PBE0-D3(BJ)": {"ligand": "OH2", "distances_Å": {"Nb–O": 2.328}, "bond_order": 0.26, "relaxed_force_constant_N_per_m": 69, "ligand's_intrinsic_charge_e": 0.13, "ligand's_Bader_charge_e": 0.06, "electronic_energy_to_part_the_unrelaxed_fragments_kJ_per_mol": 93, "their_relaxation_afterwards_kJ_per_mol": {"the rest": -25, "the ligand": -1}}, "ceilings_on_the_rate": {"method": "A rough ceiling, as no path was searched: the equilibrium constant, times the rate at which the two products would rejoin if every collision of hard spheres 5 Å across did so, and at most kT/h. A barrier to rejoining, a change of spin or the need to line up makes the real rate lower, perhaps by powers of ten. It's the forward rate alone, in the high-pressure limit, so a small molecule at a reactor's pressure can be far slower, and a surface far faster. The rates aren't checked against measurements, and an error of 10 kJ/mol changes one 8-fold at 300 °C. The methods share their entropies, whose error can be tenfold too, and isn't in the spread.", "200 °C": {"log10_of_the_rate_per_s": {"ωB97M-V": 9.4, "PBE0-D3(BJ)": 10.1, "r²SCAN-D4": 9.6, "ωB97M(2)": 9.4, "CCSD(T)": 9.7}, "spread_across_methods_in_powers_of_ten": 0.7, "in_ωB97M-V": {"set_by": "the products' parting", "ΔH_kJ_per_mol": 63, "log10_of_the_prefactor_of_exp(−ΔH/RT)_per_s": 16.4}}, "300 °C": {"log10_of_the_rate_per_s": {"ωB97M-V": 10.6, "PBE0-D3(BJ)": 11.1, "r²SCAN-D4": 10.8, "ωB97M(2)": 10.6, "CCSD(T)": 10.8}, "spread_across_methods_in_powers_of_ten": 0.6, "in_ωB97M-V": {"set_by": "the products' parting", "ΔH_kJ_per_mol": 62, "log10_of_the_prefactor_of_exp(−ΔH/RT)_per_s": 16.2}}, "400 °C": {"log10_of_the_rate_per_s": {"ωB97M-V": 11.4, "PBE0-D3(BJ)": 11.9, "r²SCAN-D4": 11.5, "ωB97M(2)": 11.4, "CCSD(T)": 11.6}, "spread_across_methods_in_powers_of_ten": 0.5, "in_ωB97M-V": {"set_by": "the products' parting", "ΔH_kJ_per_mol": 61, "log10_of_the_prefactor_of_exp(−ΔH/RT)_per_s": 16.1}}}, "species": [{"species": "NbCl5(OH2)", "name": "aquapentachloroniobium", "formula": "H2Cl5NbO", "spin": "singlet", "starts_relaxed": {"by the learned potential": 40, "by DFT, until clearly higher": 2}, "in_PBE0-D3(BJ)": {"bonds_to_the_centre": [{"ligand": "Cl", "count": 1, "distances_Å": {"Nb–Cl": 2.303}, "bond_order": 0.98, "relaxed_force_constant_N_per_m": 215, "ligand's_intrinsic_charge_e": -0.28}, {"ligand": "Cl", "count": 1, "distances_Å": {"Nb–Cl": 2.246}, "bond_order": 1.13, "relaxed_force_constant_N_per_m": 276, "ligand's_intrinsic_charge_e": -0.2}, {"ligand": "Cl", "count": 1, "distances_Å": {"Nb–Cl": 2.338}, "bond_order": 0.89, "relaxed_force_constant_N_per_m": 186, "ligand's_intrinsic_charge_e": -0.34}, {"ligand": "Cl", "count": 2, "distances_Å": {"Nb–Cl": 2.325}, "bond_order": 0.91, "relaxed_force_constant_N_per_m": 168, "ligand's_intrinsic_charge_e": -0.32}, {"ligand": "OH2", "count": 1, "distances_Å": {"Nb–O": 2.328}, "bond_order": 0.26, "relaxed_force_constant_N_per_m": 69, "ligand's_intrinsic_charge_e": 0.13}], "angles_degrees": {"Cl–Nb–Cl": [88, 89, 96, 97, 101, 157, 167], "Cl–Nb–O": [79, 82, 85, 178]}, "centre's_charge_e": {"intrinsic": 1.31, "Bader": 2.51}, "dipole_moment_D": 2.86, "highest_filled_level_eV": -8.58, "orbital_gap_eV": 4.58, "zero_point_energy_kJ_per_mol": 84.3, "entropy_at_298_K_J_per_mol_K": 455, "strongest_harmonic_infrared_bands_[cm⁻¹,km/mol]": [[380, 103], [390, 325], [432, 141], [515, 265], [1600, 116]], "atoms_Å": "Nb 0.000 0.000 0.000; Cl -0.332 2.053 0.989; Cl 1.173 0.729 -1.771; Cl 0.066 -2.260 -0.593; Cl 1.701 -0.427 1.526; Cl -2.170 0.079 -0.827; O -1.207 -0.826 1.811; H -0.673 -1.440 2.325; H -1.994 -1.295 1.513"}}, {"species": "NbCl5", "name": "niobium pentachloride", "formula": "Cl5Nb", "spin": "singlet", "starts_relaxed": {"by the learned potential": 16, "by DFT, until clearly higher": 3}, "in_PBE0-D3(BJ)": {"bonds_to_the_centre": [{"ligand": "Cl", "count": 3, "distances_Å": {"Nb–Cl": 2.263}, "bond_order": 1.06, "relaxed_force_constant_N_per_m": 229, "ligand's_intrinsic_charge_e": -0.23}, {"ligand": "Cl", "count": 2, "distances_Å": {"Nb–Cl": 2.312}, "bond_order": 0.95, "relaxed_force_constant_N_per_m": 216, "ligand's_intrinsic_charge_e": -0.3}], "angles_degrees": {"Cl–Nb–Cl": [90, 120, 180]}, "centre's_charge_e": {"intrinsic": 1.28, "Bader": 2.43}, "dipole_moment_D": 0.0, "highest_filled_level_eV": -9.15, "orbital_gap_eV": 4.86, "zero_point_energy_kJ_per_mol": 17.7, "entropy_at_298_K_J_per_mol_K": 394, "strongest_harmonic_infrared_bands_[cm⁻¹,km/mol]": [[146, 7], [176, 6], [404, 246], [438, 264]], "atoms_Å": "Nb 0.000 0.000 0.000; Cl -1.418 -1.744 0.259; Cl -1.399 1.328 1.274; Cl 1.399 -1.327 -1.276; Cl -0.253 1.413 -1.749; Cl 1.671 0.332 1.489"}}, {"species": "H2O", "name": "water", "formula": "H2O", "smiles": "O", "spin": "singlet"}], "run_times": ["search over shapes, conformers and spins, with the learned potential OrbMol-v2, 3 runs (3 to 9 atoms): 13 to 64 s each on 4 vCPUs (AMD EPYC).", "PBE0-D3(BJ) relaxations and vibrations, in the DFT code (9 atoms): 430 s on 8 vCPUs (AMD EPYC).", "single points in four functionals, with PBE0's charges and bond orders, in the DFT code (9 atoms): 126 s on 8 vCPUs (AMD EPYC).", "PBE0-D3(BJ) relaxations and vibrations, in the DFT code, 2 runs (3 to 6 atoms): 7 to 376 s each on 4 vCPUs (AMD EPYC).", "single points in four functionals, with PBE0's charges and bond orders, in the DFT code, 2 runs (3 to 6 atoms): 13 to 69 s each on 4 vCPUs (AMD EPYC).", "PBE0 single points without and with spin–orbit coupling, in the DFT code, 3 runs (3 to 9 atoms): 3 to 15 s each on 4 vCPUs (AMD EPYC).", "CCSD(T) in a triple-zeta basis, and MP2 in a quadruple-zeta one, in the DFT code, 2 runs (6 to 9 atoms): 39 to 141 s each on 16 vCPUs (AMD EPYC).", "CCSD(T) in a triple-zeta basis, and MP2 in a quadruple-zeta one, in the DFT code (3 atoms): 3 s on 4 vCPUs (AMD EPYC).", "PBE0-D3(BJ) single points of the two unrelaxed fragments, in the DFT code (6 atoms): 11 s on 4 vCPUs (AMD EPYC)."]}